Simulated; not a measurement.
{"formula": "PbPdF4", "space_group": "I4/mcm", "property": "Seebeck coefficient against doping and temperature", "of": {"carriers": "holes"}, "method": {"name": "Boltzmann equation at a constant relaxation time, on HSE06's bands with spin–orbit coupling", "program": "The DFT code and BoltzTraP2 26.3.1", "known_error": "In our only tests with gaps over 1 eV in r²SCAN, on three oxides and TiCoSb, whose gaps reach 2.2 eV, it fell short of all 14 measured coefficients, typically by a third. Our tests had bands that were fitted to HSE06's levels at fewer k-points."}, "notes": ["Each mass is that of one parabolic band with as many holes and the same conductivity or Seebeck coefficient.", "The values without an axis are for grains of all orientations side by side.", "While one sign of carrier conducts, the coefficient depends on how the relaxation time changes with energy, and not on its length. The second set of values has scattering in proportion to the density of states, which in doped crystals missed measurements by more, nearly always falling short, and sometimes had the wrong sign.", "The highest power factor is sought among the dopings of 10¹⁷ to 10²¹ per cm³ that give the coefficient the carriers' own sign, and leave the Fermi level within 0.5 eV of the gap.", "Doping only moves the Fermi level in the static crystal's bands, which is crude at 10²¹ per cm³. Phonon drag and polarons are left out, and whether the crystal can be so doped or so heated isn't calculated.", "The remaining notes are on the crystal's structure and ground state.", "Without spin–orbit coupling, the gap in r²SCAN of a compound of Pb, Bi or Po can be far wider than the real one, as it is in PbTe and Bi₂Te₃.", "With spin–orbit coupling a gap in r²SCAN is usually too narrow, so it needn't be nearer the real one than the gap without."], "structure": {"cell": {"a": 5.897, "c": 10.783}, "sites": [["Pb", "4a", 0, 0, 0.25], ["Pd", "4d", 0, 0.5, 0], ["F", "16l", 0.1686, 0.6686, 0.1301]], "relaxed_in": "r²SCAN", "starting_structure": "a calculated one from the Materials Project"}, "values": {"net_doping_per_cm3": [1e+18, 1e+19, 1e+20, 1e+21], "seebeck_coefficient_microvolt_per_K": {"300 K": [516, 319, 139, 27], "600 K": [618, 421, 231, 88], "900 K": [712, 514, 319, 152]}, "seebeck_coefficient_with_scattering_by_density_of_states_microvolt_per_K": {"300 K": [467, 271, 98, -39], "600 K": [562, 365, 174, 15], "900 K": [647, 449, 254, 76]}, "seebeck_coefficient_by_axis_microvolt_per_K": {"a": {"300 K": [515, 318, 138, 28], "600 K": [617, 420, 230, 88], "900 K": [711, 513, 318, 151]}, "c": {"300 K": [517, 321, 141, 25], "600 K": [620, 422, 232, 89], "900 K": [714, 516, 321, 154]}}, "conductivity_over_relaxation_time_1e18_per_ohm_m_s": {"300 K": [0.022, 0.22, 2.1, 11], "600 K": [0.015, 0.15, 1.4, 7.4], "900 K": [0.0074, 0.074, 0.7, 4.8]}, "conductivity_over_relaxation_time_by_axis_1e18_per_ohm_m_s": {"a": {"300 K": [0.023, 0.22, 2.1, 11], "600 K": [0.015, 0.15, 1.4, 7.4], "900 K": [0.0074, 0.074, 0.7, 4.8]}, "c": {"300 K": [0.022, 0.22, 2.1, 11], "600 K": [0.015, 0.15, 1.4, 7.4], "900 K": [0.0074, 0.074, 0.7, 4.8]}}, "fermi_level_below_the_valence_band_top_eV": {"300 K": [-0.09, -0.03, 0.05, 0.22], "600 K": [-0.25, -0.13, 0.0, 0.15], "900 K": [-0.47, -0.29, -0.11, 0.08]}, "conductivity_mass_in_electron_masses": {"300 K": [1.3, 1.3, 1.3, 2.6], "600 K": [1.8, 1.9, 2.0, 3.8], "900 K": [3.8, 3.8, 4.0, 5.9]}, "seebeck_mass_in_electron_masses": {"300 K": [1.2, 1.2, 1.2, 0.9], "600 K": [1.3, 1.3, 1.3, 1.6], "900 K": [1.8, 1.8, 1.8, 2.1]}, "highest_power_factor_over_relaxation_time_1e10_W_per_m_K2_s": {"300 K": 4.1, "600 K": 8.3, "900 K": 11}, "doping_at_that_power_factor_per_cm3": {"300 K": 9e+19, "600 K": 2e+20, "900 K": 7e+20}, "seebeck_coefficient_at_that_power_factor_microvolt_per_K": {"300 K": 147, "600 K": 169, "900 K": 176}, "gap_of_these_bands_eV": 2.87}, "ground_state": {"method": "r²SCAN", "program": "dft", "energy_above_hull_meV_per_atom": 0, "magnetic_order": "none"}, "notes_on_the_results": {"notes": ["HSE06's levels were calculated at every k-point. A rough fit to them, from r²SCAN's bands, served only to choose the first of those k-points.", "The bands have a gap of 2.87 eV, against a gap of 1.26 eV in r²SCAN with spin–orbit coupling.", "Within 0.3 eV of their top, the valence bands have maxima at the zone-boundary point k = (0, 0, 1) (one valley), at the zone-boundary point k = (0.5, 0.5, 0) (2 valleys, 0.27 eV lower) and at the zone-boundary point k = (0, 0, 1) (one valley, 0.30 eV lower). Here k is in the reciprocal axes of the conventional cell. Valleys with a barrier of under 15 meV between them count as one. Where two bands cross, the interpolation can make the crossing look like a valley.", "The sums count the calculated bands' states within 1.2 eV of the band edges, with BoltzTraP2's limit on the Fermi function's argument (fd._FD_XMAX) set to 60. For the second set, our script finds the mean squared velocity at each energy in bins of 0.005 meV, on up to eight randomly shifted k-meshes.", "BoltzTraP2 interpolated the bands from 70 k-points that symmetry leaves distinct, and misses further points near the edges by about 1 meV. As a check, the sums were repeated with those further points in the interpolation, with other random shifts. That changes the given tables of Seebeck coefficients and conductivities by 3% or less, with a coefficient's size taken as at least 86 μV/K and at most 500."]}, "run_times": {"this_property": ["r²SCAN+SOC single point with band energies, 5 runs (12 atoms, 75 k-points): from 9 s (bands at 6 k-points) to 18 s (bands at 63 k-points) on 16 vCPUs (AMD EPYC), summing to 62 s.", "r²SCAN+SOC single point with band energies (12 atoms, 75 k-points, bands at 3 k-points): 14 s on 4 vCPUs (AMD EPYC).", "Gaussian-process model of a hybrid's correction to the bands, 4 runs: 1 to 2 s each on 4 vCPUs (Intel Xeon), summing to 7 s.", "HSE06+SOC single point with band energies, 3 runs (12 atoms, 3×3×3 k-mesh, light settings): from 58 s (bands at 12 k-points) to 80 s (bands at 18 k-points) on 16 vCPUs (AMD EPYC), summing to 3.5 min.", "HSE06+SOC single point with band energies, 2 runs (12 atoms, 3×3×3 k-mesh, bands at 67 k-points, light settings): 4.8 to 4.9 min each on 16 vCPUs.", "BoltzTraP2, band interpolation and Boltzmann transport, 2 runs (12 atoms, 9 bands): 15 s (110 irreducible k-points) and 16 s (70 irreducible k-points) on 4 vCPUs (AMD EPYC).", "BoltzTraP2, band interpolation and search for valleys (12 atoms, 9 bands, 70 irreducible k-points): 2 s on 4 vCPUs (AMD EPYC).", "Together these used 3.8 vCPU-hours."]}}